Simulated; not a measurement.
{"film": "amorphous In–Ga oxide (In:Ga = 2:1)", "defect": "an oxygen vacancy", "method": "Plane-wave PAW DFT in VASP 6.6.1, with the potentials In_d, Ga_d_GW, Zn, O and H, at 450 eV, in a periodic amorphous cell of about 72 metal atoms, made self-consistent at the one k-point (¼, ¼, ¼). Each run begins with a rough one in PBEsol, which in a charged cell gives a BRMIX warning, as it starts from neutral atoms. Every run is a single point at a structure that r²SCAN relaxed in our DFT code, in a cell that a learned potential had quenched. A defect's structure is a minimum from a search about one site. It needn't be the lowest there, nor its charge the stable one. The cell has one defect for about 100 O, and a uniform background cancels any charge. Its O are matched to the perfect film's by the least movement, which also names any vacant site, and a distance from the defect is from the nearest of that site and its H. r²SCAN and LAK are meta-GGAs, and HSE06 is a screened hybrid. A hyperfine coupling, as ESR or ENDOR sees it, is between the cell's one unpaired electron and a nucleus, with the atoms at rest, scalar relativity and no spin–orbit coupling. It has an isotropic (Fermi contact) part and a dipolar one, and its principal values include both. The core's polarisation is included for O, and left out for the metals. The nuclear g-factors are 5.586 for ¹H, −0.758 for ¹⁷O, 1.231 for ¹¹⁵In, 1.344 for ⁶⁹Ga and 0.350 for ⁶⁷Zn, from PySCF's table. An atom's spin is that within its own sphere, so the atoms' spins add up to less than one, and H's small sphere holds only about 37% of a neutral H atom's. The spread is the share of the atoms over which the spin lies, by the participation ratio of their spins' sizes. The pattern's standard deviation is that in field of all the ESR lines together, resolved splittings included, from the couplings of all the cell's In, Ga and H, taken as those isotopes, over all directions, at a g of 2 and in a much greater field. It isn't one line's width, and where one nucleus gives most of it, ESR may see separate lines. In, Ga and Zn count as bonded to O within 2.65, 2.35 and 2.5 Å, and to H within 2.45, 2.2 and 2.25, and H to O within 1.3.", "film's_making": "The film is modelled by 8 cubic, periodic and stoichiometric cells of 180 atoms, with no surface and no hydrogen of their own. A learned potential cooled each from a melt, at 10 K/ps from 1,900 to 700 K, at no pressure. r²SCAN relaxed the cells to zero pressure, though a cube keeps a shear stress of about 1 GPa, and aged them: it put a vacancy (neutral, and +2) or a proton at each O, or a hydride beside each metal atom, relaxed, undid that and relaxed again, and kept any form that was over 0.04 eV lower with no O–O or metal–metal bond. A wider search can still find lower ones. A sputtered or ALD film isn't made so, and its structure may differ.", "known_errors": "Such a form is almost never the stable one, and many sites have none. Of about 2,100, 99% lay over the mean of the two neighbouring charges in HSE06, and a neutral H atom by 1.7 to 3.2 eV. In eight small radicals in r²SCAN, each element's largest principal values were on average within 3% of those of PySCF with all electrons. In another, whose spin lies in a p orbital of O, r²SCAN's isotropic part there was 50% too large, and HSE06's 4%. At a Zn with spin in its d shell, the core's term that is left out can exceed the isotropic coupling. In six defects' cells in r²SCAN, four k-points moved the largest isotropic coupling by at most 3%, though in three the gap closed, so a larger cell, which wasn't tried, might not hold the electron so. LAK's and HSE06's values are at r²SCAN's structure, and would differ at their own. No second code has repeated a film.", "lab_check": "Against the largest principal values at ten nuclei, of interstitial Zn in ZnSe, H in CaF₂, muonium in MgO and the radicals ZnH, GaO and InO, HSE06's median miss was 5%, with eight within 30%, which passes our bars of 15% and three quarters. r²SCAN's was 5%, and LAK's 6%. But the only Ga and In among them, in GaO and InO, were 46 and 68% too small in HSE06, 30 and 44% in r²SCAN, and 10 and 12% in LAK. We found no measured coupling of a vacancy, or in a film.", "series": "Hyperfine couplings: oxygen vacancies in amorphous In–Ga oxide (In:Ga = 2:1)", "cell": {"name": "cell 2, site 110", "atoms_with_no_defect": "In48 Ga24 O108", "side_Å": 13.15, "film's_density_g/cm³": 6.44}, "charge": "+1", "metals_about_the_vacant_site_in_the_perfect_film": "In2Ga", "atoms_within_4_Å_of_the_defect_or_described_below,_by_their_numbers_in_this_cell,_xyz_in_Å": "the vacant site: 0.00 0.00 0.00; Ga 67: 0.33 1.67 -0.68; In 36: -0.29 -0.90 1.92; O 126: 0.31 -2.29 -0.01; In 26: 1.51 -1.20 -1.29; O 143: 1.91 1.01 -1.43; O 177: 0.09 -0.41 -2.66; O 125: -2.52 0.76 -0.64; O 102: -0.02 2.76 0.75; O 86: 0.32 1.09 2.87; O 153: -2.12 0.48 2.24; In 43: -1.97 -0.38 -2.48; O 85: -1.91 -2.18 1.38; O 135: 1.72 -1.77 2.09; Ga 65: -1.18 2.12 2.18; O 131: -2.44 -1.98 -1.29; O 138: -0.14 2.66 -2.17; In 17: -3.29 -0.85 0.52; O 171: 3.17 0.84 1.36; O 114: 3.36 -1.21 -0.32; Ga 59: -1.32 -3.35 -0.13; Ga 56: 1.46 -3.43 1.25; In 39: 1.11 1.12 -3.61; In 25: 2.16 2.10 2.58; In 23: -1.20 4.54 0.10", "about_this_form": ["This form is a minimum in r²SCAN, but not in HSE06. Relaxing it in HSE06 in our DFT code led to another structure, with a move of 0.8 Å and a formation energy about 0.5 eV lower, whose highest electron lies in the conduction band. All values here, HSE06's included, are at r²SCAN's structure.", "In r²SCAN this form's highest filled level lies over the conduction edge or within 0.6 eV of it, so in a larger cell the band may take its electrons."], "electrons": "one more than O²⁻, OH⁻, H⁻ and H₂ need", "spin's_spread": {"r²SCAN": 0.069, "LAK": 0.061, "HSE06": 0.055}, "atom_with_the_most_spin_in_its_sphere": {"r²SCAN": "Ga 67", "LAK": "Ga 67", "HSE06": "Ga 67"}, "nuclei,_which_are_any_H_and_the_atoms_with_the_most_spin_or_contact_density": [{"nucleus": "⁶⁹Ga of atom 67", "neighbours": "O at 1.83, 1.85 and 1.87 Å; nearest metal In at 3.09 Å", "from_the_defect_Å": 1.83, "in_the_perfect_film": "O at 1.81, 1.87, 1.87 and 1.88 Å; nearest metal In at 3.04 Å", "moved_from_there_Å": 0.12, "spin_in_s,_p_and_d": {"r²SCAN": "0.075 0.062 0.010", "LAK": "0.081 0.066 0.009", "HSE06": "0.079 0.064 0.012"}, "isotropic_coupling_MHz": {"r²SCAN": 1485, "LAK": 1618, "HSE06": 1537}, "principal_values_MHz": {"r²SCAN": [1443, 1446, 1567], "LAK": [1568, 1571, 1715], "HSE06": [1492, 1495, 1624]}}, {"nucleus": "¹⁷O of atom 102", "neighbours_(and_how_many_O_each_metal_has)": "Ga at 1.83 Å (3 O), Ga at 1.95 Å (5 O), In at 2.23 Å (6 O)", "from_the_defect_Å": 2.86, "in_the_perfect_film": "Ga at 1.87 Å (4 O), Ga at 1.95 Å (5 O), In at 2.25 Å (7 O), In at 2.62 Å (6 O)", "moved_from_there_Å": 0.2, "spin_in_s,_p_and_d": {"r²SCAN": "0.007 0.051 0.000", "LAK": "0.007 0.058 0.000", "HSE06": "0.008 0.051 0.000"}, "isotropic_coupling_MHz": {"r²SCAN": -63.6, "LAK": -66.4, "HSE06": -67.5}, "principal_values_MHz": {"r²SCAN": [-53.0, -53.3, -84.4], "LAK": [-55.5, -55.6, -88.0], "HSE06": [-56.3, -57.0, -89.2]}}, {"nucleus": "¹⁷O of atom 143", "neighbours_(and_how_many_O_each_metal_has)": "Ga at 1.87 Å (3 O), In at 2.14 Å (5 O), In at 2.25 Å (5 O), In at 2.33 Å (6 O)", "from_the_defect_Å": 2.59, "in_the_perfect_film": "Ga at 1.88 Å (4 O), In at 2.13 Å (5 O), In at 2.32 Å (6 O), In at 2.35 Å (6 O)", "moved_from_there_Å": 0.23, "spin_in_s,_p_and_d": {"r²SCAN": "0.007 0.046 0.000", "LAK": "0.007 0.052 0.000", "HSE06": "0.008 0.047 0.000"}, "isotropic_coupling_MHz": {"r²SCAN": -65.8, "LAK": -68.4, "HSE06": -71.7}, "principal_values_MHz": {"r²SCAN": [-56.4, -56.5, -84.5], "LAK": [-58.4, -58.7, -88.1], "HSE06": [-61.5, -61.8, -92.0]}}, {"nucleus": "¹¹⁵In of atom 36", "neighbours": "O at 2.12, 2.13, 2.20, 2.29, 2.31 and 2.46 Å; nearest metal Ga at 3.15 Å", "from_the_defect_Å": 2.14, "in_the_perfect_film": "O at 2.10, 2.14, 2.15, 2.17, 2.28 and 2.29 Å; nearest metal Ga at 3.06 Å", "moved_from_there_Å": 0.1, "spin_in_s,_p_and_d": {"r²SCAN": "0.023 0.015 0.004", "LAK": "0.023 0.016 0.004", "HSE06": "0.027 0.017 0.004"}, "isotropic_coupling_MHz": {"r²SCAN": 713, "LAK": 637, "HSE06": 771}, "principal_values_MHz": {"r²SCAN": [695, 695, 750], "LAK": [617, 617, 678], "HSE06": [750, 750, 813]}}, {"nucleus": "¹¹⁵In of atom 23", "neighbours": "O at 2.12, 2.14, 2.17, 2.23, 2.23 and 2.43 Å; nearest metal Ga at 3.13 Å", "from_the_defect_Å": 4.7, "in_the_perfect_film": "O at 2.11, 2.16, 2.19, 2.24, 2.25, 2.50 and 2.64 Å; nearest metal Ga at 3.14 Å", "moved_from_there_Å": 0.14, "spin_in_s,_p_and_d": {"r²SCAN": "0.005 0.001 0.000", "LAK": "0.005 0.001 0.000", "HSE06": "0.005 0.001 0.000"}, "isotropic_coupling_MHz": {"r²SCAN": 165, "LAK": 129, "HSE06": 153}, "principal_values_MHz": {"r²SCAN": [163, 164, 169], "LAK": [127, 128, 133], "HSE06": [150, 151, 156]}}, {"nucleus": "¹¹⁵In of atom 39", "neighbours": "O at 2.05, 2.07, 2.25, 2.33, 2.42 and 2.45 Å; nearest metal Ga at 3.09 Å", "from_the_defect_Å": 3.94, "in_the_perfect_film": "O at 2.05, 2.07, 2.14, 2.32, 2.42 and 2.60 Å; nearest metal Ga at 3.18 Å", "moved_from_there_Å": 0.27, "spin_in_s,_p_and_d": {"r²SCAN": "0.005 0.000 0.001", "LAK": "0.005 -0.001 0.000", "HSE06": "0.006 0.000 0.000"}, "isotropic_coupling_MHz": {"r²SCAN": 172, "LAK": 128, "HSE06": 161}, "principal_values_MHz": {"r²SCAN": [171, 172, 172], "LAK": [128, 128, 129], "HSE06": [161, 161, 162]}}], "ESR_pattern's_standard_deviation_mT": {"whole": {"r²SCAN": 102.1, "LAK": 96.3, "HSE06": 106.1}, "without_the_nucleus_that_adds_most": {"r²SCAN": 71.1, "LAK": 70.6, "HSE06": 70.6}}, "run_times": ["r²SCAN single point with spin, and hyperfine couplings, in VASP (179 atoms): 1,940 s on 16 vCPUs (Intel Xeon).", "LAK single point with spin, and hyperfine couplings, in VASP (179 atoms): 3,926 s on 16 vCPUs (AMD EPYC).", "HSE06 single point with spin, and hyperfine couplings, in VASP (179 atoms): 3,463 s on 32 vCPUs (AMD EPYC)."]}